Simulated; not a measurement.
{"film": "amorphous Ga₂O₃", "defect": "one added H", "method": "Plane-wave PAW DFT in VASP 6.6.1, with the potentials In_d, Ga_d_GW, Zn, O and H, at 450 eV, in a periodic amorphous cell of about 72 metal atoms, made self-consistent at the one k-point (¼, ¼, ¼). Each run begins with a rough one in PBEsol, which in a charged cell gives a BRMIX warning, as it starts from neutral atoms. Every run is a single point at a structure that r²SCAN relaxed in our DFT code, in a cell that a learned potential had quenched. A defect's structure is a minimum from a search about one site. It needn't be the lowest there, nor its charge the stable one. The cell has one defect for about 100 O, and a uniform background cancels any charge. Its O are matched to the perfect film's by the least movement, which also names any vacant site, and a distance from the defect is from the nearest of that site and its H. r²SCAN and LAK are meta-GGAs, and HSE06 is a screened hybrid. A quadrupole coupling, as NMR sees it, is C_Q = eQV_zz/h, where V_zz is the largest principal value in size of the electric field gradient at the nucleus, with the atoms at rest and no spin. η is that tensor's asymmetry, from 0 to 1, and near 1 the sign of C_Q means little. Q is 2.85783 for ²H, −25.58 for ¹⁷O, 772 for ¹¹⁵In, 107 for ⁷¹Ga and 122 for ⁶⁷Zn, in mb (Pyykkö, Mol. Phys. 116, 1328, 2018), the last good to 8%. The cores are frozen, so their polarisation is left out. The atoms described are any H, any hydroxyl's O, the nearest metal to any H on metal and, where electrons are trapped, the nearby metal or pair of metals whose spheres gain most s electrons in r²SCAN. Beside an H, those must also match the metals that hold the electrons in our DFT code. If that leaves no O or no metal, the most changed one is added, which is that within 4 Å whose 1s level the defect moves most, up or down. In, Ga and Zn count as bonded to O within 2.65, 2.35 and 2.5 Å, and to H within 2.45, 2.2 and 2.25, and H to O within 1.3.", "film's_making": "The film is modelled by 8 cubic, periodic and stoichiometric cells of 180 atoms, with no surface and no hydrogen of their own. A learned potential cooled each from a melt, at 10 K/ps from 1,900 to 700 K, at no pressure. r²SCAN relaxed the cells to zero pressure, though a cube keeps a shear stress of about 1 GPa, and aged them: it put a vacancy (neutral, and +2) or a proton at each O, or a hydride beside each metal atom, relaxed, undid that and relaxed again, and kept any form that was over 0.04 eV lower with no O–O or metal–metal bond. A wider search can still find lower ones. A sputtered or ALD film isn't made so, and its structure may differ.", "known_errors": "Against PySCF's r²SCAN with all electrons in 11 small molecules, the gradients at In, Ga and Zn were on average 10 to 12% too small with the usual potentials, and 2 to 4% with semicore ones, which free the next s and p shells. With either they were about 4% too small at O, and 3% too large at H. In four cells of amorphous InGaZnO₄, semicore potentials raised In's by 10%, Ga's by 9% and Zn's by 4%. No value here is corrected for that. In five defects' cells with the usual potentials, a cutoff of 600 eV or four k-points moved an element's in r²SCAN by under 1% on average. No larger cell was tried, and no second code has repeated a film.", "lab_check": "Against seven measured couplings of Zn, Ga and O in crystalline oxides and hydroxides, r²SCAN's median miss was 20%, which misses our bar of 15%, LAK's 20% and HSE06's 18%. r²SCAN's were 20 to 26% too small at three Ga, 43% at the one Zn, and up to 17% too large at three O. With semicore potentials, which we tried afterwards, its median miss was 18%. We found none at In or H, or in a film.", "series": "Quadrupole couplings: added H atoms in amorphous Ga₂O₃", "cell": {"name": "cell 1, site 178", "atoms_with_no_defect": "Ga72 O108", "side_Å": 12.95, "film's_density_g/cm³": 5.26}, "charge": "+1", "hydrogen_is": "a hydroxyl", "atoms_within_4_Å_of_the_defect_or_described_below,_by_their_numbers_in_this_cell,_xyz_in_Å": "H 180: 0.00 0.00 0.00; O 94: -0.76 -0.49 0.36; O 122: 2.09 -0.17 0.66; Ga 58: -2.07 0.81 1.15; Ga 6: -2.03 -1.06 -1.17; Ga 26: 1.24 -1.73 1.52; O 141: -0.41 1.61 -2.15; O 102: 1.63 -0.79 -2.03; O 95: -0.80 -2.43 -1.66; O 178: -3.02 0.34 -0.43; O 116: -1.62 2.55 0.65; Ga 13: 3.04 -0.11 -0.96; O 114: -1.38 0.55 2.94; O 148: 1.48 -2.95 0.03; Ga 12: 1.05 -2.60 -1.75; O 127: 1.26 -0.58 3.05; Ga 24: 2.43 0.81 2.30; O 153: 2.62 1.76 -1.60; Ga 17: -1.61 2.97 -1.26; Ga 23: 1.30 2.11 -2.82; Ga 0: -1.02 0.61 -3.60; O 137: -2.41 -0.50 -2.99; O 157: -3.02 -2.50 -0.48; O 123: 1.23 2.03 3.19", "nuclei": [{"nucleus": "²H of atom 180", "is": "a hydroxyl's H", "neighbours_(and_how_many_O_each_metal_has)": "nearest O at 0.974 and 2.20 Å; its O has Ga at 2.01 Å (5 O), Ga at 2.07 Å (5 O)", "C_Q_MHz": {"r²SCAN": 0.274, "LAK": 0.275, "HSE06": 0.276}, "η": {"r²SCAN": 0.02, "LAK": 0.02, "HSE06": 0.03}}, {"nucleus": "¹⁷O of atom 94", "is": "a hydroxyl's O", "neighbours_(and_how_many_O_each_metal_has)": "Ga at 2.01 Å (5 O), Ga at 2.07 Å (5 O); H at 0.974 Å", "from_the_defect_Å": 0.97, "in_the_perfect_film": "Ga at 1.90 Å (5 O), Ga at 1.93 Å (5 O), Ga at 2.00 Å (5 O)", "moved_from_there_Å": 0.31, "in_the_perfect_film_in_r²SCAN": {"C_Q_MHz": 5.54, "η": 0.75}, "C_Q_MHz": {"r²SCAN": -5.72, "LAK": -5.97, "HSE06": -5.76}, "η": {"r²SCAN": 0.22, "LAK": 0.2, "HSE06": 0.24}}, {"nucleus": "⁷¹Ga of atom 6", "is": "the most changed metal within 4 Å", "neighbours": "O at 1.86, 1.88, 1.91, 1.94 and 2.07 Å; nearest metal Ga at 2.80 Å", "from_the_defect_Å": 2.57, "in_the_perfect_film": "O at 1.85, 1.88, 1.90, 2.00 and 2.02 Å; nearest metal Ga at 2.77 Å", "moved_from_there_Å": 0.15, "in_the_perfect_film_in_r²SCAN": {"C_Q_MHz": -24.3, "η": 0.28}, "C_Q_MHz": {"r²SCAN": -22.9, "LAK": -23.2, "HSE06": -23.7}, "η": {"r²SCAN": 0.57, "LAK": 0.57, "HSE06": 0.57}}], "other_atoms_within_4_Å": {"columns": "the atom (and its neighbours), its distance from the defect in Å, C_Q in MHz in the perfect film in r²SCAN, the same here in r²SCAN, LAK and HSE06, and η here in r²SCAN", "rows": ["O 122 (Ga3) 2.20 4.48 4.71 4.36 4.90 0.65", "Ga 58 (5 O) 2.50 18.4 10.3 -10.3 -10.6 0.97", "Ga 26 (5 O) 2.62 6.6 20.3 20.7 21.1 0.43", "O 141 (Ga3) 2.71 6.34 6.04 5.75 6.18 0.34", "O 102 (Ga3) 2.72 4.82 4.75 4.49 4.87 0.32", "O 95 (Ga3) 3.05 4.42 4.71 4.43 4.87 0.19", "O 178 (Ga3) 3.07 5.00 5.12 4.76 5.34 0.35", "O 116 (Ga3) 3.09 6.58 6.35 5.92 6.52 0.44", "Ga 13 (5 O) 3.19 -11.0 -13.0 -13.2 -13.5 0.56", "O 114 (Ga3) 3.29 4.61 4.68 4.31 4.89 0.90", "O 148 (Ga3) 3.30 3.58 3.21 3.06 3.31 0.65", "Ga 12 (5 O) 3.31 -9.0 -8.6 -8.6 -8.9 0.51", "O 127 (Ga3, was Ga4) 3.35 2.52 3.37 3.23 3.48 0.74", "Ga 24 (5 O) 3.44 -16.9 -20.6 -20.7 -21.3 0.75", "O 153 (Ga3) 3.53 6.30 6.26 5.76 6.51 0.03", "Ga 17 (5 O) 3.60 18.5 20.6 20.6 21.0 0.08", "Ga 23 (4 O) 3.76 -7.9 -7.7 -7.7 -8.0 0.70", "Ga 0 (4 O) 3.79 13.0 14.1 14.2 14.5 0.78", "O 137 (Ga3) 3.87 4.33 4.34 4.14 4.44 0.34", "O 157 (Ga3) 3.95 5.07 4.84 4.36 5.11 0.50", "O 123 (Ga3) 3.97 6.07 5.94 5.50 6.18 0.32"]}, "run_times": ["r²SCAN ground state, with core levels and field gradients, in VASP, 2 runs (180 to 181 atoms): 409 to 492 s each on 16 vCPUs (AMD EPYC).", "LAK ground state, with core levels and field gradients, in VASP (181 atoms): 771 s on 16 vCPUs (AMD EPYC).", "HSE06 ground state, with core levels and field gradients, in VASP (181 atoms): 2,728 s on 16 vCPUs (Intel Xeon)."]}